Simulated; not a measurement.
{"formula": "Na2Cu2TeO6", "space_group": "C2/m", "property": "electronic permittivity and Born charges", "method": {"name": "HSE06 perturbation theory, with the ions held, on the structure from r²SCAN, in its magnetic order and averaged over that order's domains", "program": "dft", "known_error": "In our tests of HSE06 on 15 magnetic insulators, beside four in which it gave no value or didn't finish, the electronic permittivity was typically 6% from the measured one, and no crystal's mean error was much over 10%, except in two compounds of Eu, whose values were 20 and 51% too high."}, "notes": ["The indices and the reflectance, at normal incidence, hold well below the gap and above the vibrations, and the polarisability is by Clausius and Mossotti's relation. A single permittivity is a mean over directions, and the single index and the reflectance follow from the mean electronic permittivity. The principal indices are listed lowest first, and the birefringence is their spread.", "Tensors have x along a and y in the plane of a and b, and a Born tensor is that of the atom at its site's listed position, with a row for each direction of the field. An element's sites are numbered in the structure's order.", "The structure's stability wasn't tested in HSE06.", "The values leave out spin–orbit coupling.", "The remaining notes are on the crystal's structure and ground state.", "r²SCAN can choose the wrong magnetic order, or give one to a crystal that really has none."], "caution": "The crystal's structure or ground state is in some doubt; see the notes after the results.", "values": {"electronic_permittivity": 3.31, "refractive_index": 1.82, "principal_refractive_indices": [1.603, 1.835, 1.997], "birefringence": 0.394, "reflectance_below_the_gap": 0.084, "electronic_polarisability_Å3_per_formula_unit": 14.0, "electronic_permittivity_tensor": [[3.36, 0, 0.06], [0, 3.99, 0], [0.06, 0, 2.57]], "born_charges_e": [{"site": "Na", "mean": 1.14, "tensor": [[0.95, 0, 0.04], [0, 0.98, 0], [-0.01, 0, 1.48]]}, {"site": "Cu", "mean": 1.86, "tensor": [[2.06, 0, 0.17], [0, 2.62, 0], [0.1, 0, 0.9]]}, {"site": "Te", "mean": 4.65, "tensor": [[5.56, 0, -0.72], [0, 5.69, 0], [-0.09, 0, 2.7]]}, {"site": "O1", "mean": -1.88, "tensor": [[-2.54, 0, 0.09], [0, -2.04, 0], [0.08, 0, -1.06]]}, {"site": "O2", "mean": -1.72, "tensor": [[-1.63, -0.17, 0.03], [-0.13, -2.21, -0.06], [-0.06, -0.14, -1.34]]}]}, "structure": {"cell": {"a": 5.77, "b": 8.647, "c": 5.942, "beta": 114.51}, "sites": [["Na", "4g", 0, 0.1851, 0], ["Cu", "4h", 0, 0.3355, 0.5], ["Te", "2c", 0, 0, 0.5], ["O", "4i", 0.2438, 0, 0.34], ["O", "8j", 0.1895, 0.164, 0.7156]], "relaxed_in": "r²SCAN", "starting_structure": "a measured one from the Crystallography Open Database"}, "ground_state": {"method": "r²SCAN", "program": "dft", "energy_above_hull_meV_per_atom": 0, "magnetic_order": "antiferromagnetic"}, "notes_on_the_results": {"notes": ["The remaining notes are on the crystal's structure and ground state.", "Without a U, the gap in r²SCAN of a compound with moments on an open d shell can be several times too narrow."]}, "run_times": {"this_property": ["HSE06 single point (22 atoms, 18 k-points, spin-polarised): 34 s on 16 vCPUs (AMD EPYC).", "HSE06 DFPT permittivity and Born charges with their ground state (22 atoms, 18 k-points, further k-points of its own for the field's response, spin-polarised): 4.0 min on 32 vCPUs (AMD EPYC).", "Together these used 2.3 vCPU-hours."]}}